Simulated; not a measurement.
{"formula": "TlCrRuO6", "space_group": "P312", "property": "refractive index and optical absorption", "method": {"name": "r²SCAN by independent particles, moved to HSE06's gap, without excitons, local fields, phonons or spin–orbit coupling", "program": "dft", "known_error": "We have no test on magnets, and in our tests on 54 other crystals with direct gaps over 1.2 eV, it missed the refractive index measured below the gap by 3% on average."}, "notes": ["Spin–orbit coupling, which is left out, may change the gap and this spectrum.", "The onsets share the error of HSE06's gap. In our tests on 44 magnetic insulators of 3d metals, HSE06 missed the measured gap, mostly an edge of absorption, by 0.7 eV on average, and was usually too wide.", "The remaining notes are on the crystal's structure and ground state.", "The magnetic orders were compared without spin–orbit coupling, which is strong on Ru, and can change which is lowest.", "r²SCAN can choose the wrong magnetic order, or give one to a crystal that really has none."], "caution": "Some of these results are doubtful; see the notes after them.", "values": {"refractive_index_at_long_wavelengths": 2.96, "electronic_permittivity": 8.79, "refractive_index_at_589_nm": 4.33, "refractive_index_at_589_nm_by_polarisation": {"across c": 4.4, "along c": 4.17}, "birefringence_at_long_wavelengths": 0.415, "birefringence_at_589_nm": 0.716, "abbe_number": null, "onset_of_direct_absorption_at_1_per_μm_eV": 1.97, "onset_above_band_gap_eV": 0.22, "onset_of_direct_absorption_at_10_per_μm_eV": 2.03, "direct_absorption_at_589_nm_per_μm": 25, "efficiency_of_an_ideal_solar_cell_0.5_μm_thick_by_direct_absorption_percent": 20.3}, "structure": {"cell": {"a": 5.065, "c": 4.73}, "sites": [["Tl", "1a", 0, 0, 0], ["Cr", "1d", "1/3", "2/3", 0.5], ["Ru", "1f", "2/3", "1/3", 0.5], ["O", "6l", 0.3653, -0.0057, 0.7214]], "relaxed_in": "r²SCAN", "starting_structure": "a calculated one from the Alexandria database"}, "ground_state": {"method": "r²SCAN", "program": "dft", "energy_above_hull_meV_per_atom": 76, "magnetic_order": "antiferromagnetic", "kind_of_order_is_decided_in_this_method": false}, "notes_on_the_results": {"notes": ["Every transition is moved up by 1.37 eV, which makes the least direct gap 1.97 eV, as in HSE06. The band gap in HSE06 is 1.75 eV, and without phonons nothing is absorbed between the two.", "The transition across r²SCAN's least direct gap is weak: its Kane energy 2|p|²/m is 0.05 eV, as a mean over polarisations (0.04 across c and 0.08 along c). No transition at that point up to 3.0 eV higher has a mean Kane energy of 1 eV. But absorption is strong just above that gap, so the transition across the least direct gap doesn't describe the edge.", "The polarisations' onsets lie close together: their spread, from where one reaches 1 per μm to where all do, is 0.01 eV.", "Up to 9 eV, the mean ε₂, smoothed by 0.1 eV, has peaks of 9.6 at 2.2 eV, 10 at 2.8 eV, 7.1 at 4.2 eV and 6.7 at 6.9 eV.", "Light of 589 nm lies above the direct gap, so the index there is the real part of a complex one, which we haven't tested and which can change fast with the wavelength. The mean index doesn't rise from 656 nm to 486, where it is 3.78 and 3.46, so it has no Abbe number.", "Sunlight (AM1.5G) offers 21.1 mA/cm² above the band gap of 1.75 eV, of which a film 500 nm thick on a mirror, with no reflection at its front, absorbs 15.3 by direct transitions. With only the radiative loss of a perfect absorber with that gap, a film's efficiency would be 20.3%. That is as uncertain as the absorption near the edge.", "The shift exceeds the gap that it corrects, so the strength of the absorption near the edge is uncertain. Where that absorption is strong, the index is uncertain too, even at long wavelengths. In a magnet one shift for all transitions is crude, and those within an ion's own shell, which colour many such crystals, are missing. Its magnetic order, with its orbitals, has less symmetry than the given structure, and so adds to any difference between polarisations. Domains, or warmth, would average that part out. With Tl, spin–orbit coupling could lower the edge by anything from almost nothing to about 1.2 eV, and no value from this spectrum is corrected for that. If p, d or f levels of Tl form a band edge, spin–orbit coupling mixes them, which can brighten a weak or forbidden transition, though not one that parity forbids.", "The order of its spins splits polarisations that the given structure makes alike, so the spread of the onsets is unsure, and the birefringence may owe something to that order.", "HSE06 can hold up moments and open a false gap in a compound of a 4d or 5d metal that is really a metal, as many ruthenates and molybdates are.", "The remaining notes are on the crystal's structure and ground state.", "The magnetic order is undecided, since the states that were compared may fill their orbitals differently.", "In its magnetic order, a distortion strains the crystal by up to 0.9% and shifts atoms by up to 0.04 Å, which is averaged out in the structure that is given.", "Without a U, the gap in r²SCAN of a compound with moments on an open d shell can be several times too narrow."]}, "run_times": {"this_property": ["HSE06 single point with band energies (18 atoms, 36 k-points, bands at 7 k-points, spin-polarised): 1.9 min on 16 vCPUs (Intel Xeon).", "r²SCAN single point with independent-particle optics (18 atoms, 180 k-points, 90-point k-mesh for the optics, 148 bands, k·p interpolation between the k-points, spin-polarised): 80 s on 16 vCPUs (Intel Xeon).", "r²SCAN single point with independent-particle optics (18 atoms, 180 k-points, 1 k-point for the optics, 43 empty bands, spin-polarised): 57 s on 16 vCPUs (Intel Xeon).", "Together these used 67 vCPU-minutes."]}}